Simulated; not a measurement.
{"formula": "C5H3N3", "space_group": "P2_12_12_1", "property": "relaxed structure and formation energy", "method": {"name": "r²SCAN+rVV10", "program": "dft", "known_error": "On molecular and organic crystals with hydrogen in our tests, none with a Hubbard U, it put 14 formation energies 0.1 eV per atom below their measured enthalpies, and made volumes 5% too small, on average. Its competing phases and elements may have used any of our builds. Put on one zero, their energies agreed within 0.13 meV per atom in nine of ten, but about one magnetic run in fifty ended in another state."}, "notes": ["The hull is built from a list of measured and predicted phases of these elements, in the same method. Most of those were relaxed by a learned potential and then loosely by DFT, which in a few left the potential's cell as it was.", "The formation energy leaves out zero-point energy, which matters with so much hydrogen.", "The cohesive energy is relative to free atoms, and not to free molecules.", "An organic compound can lie far above the hull and still keep, since its bonds change only over high barriers.", "The groups are judged by their atoms' distances, and leave out bonds to metals.", "A label such as C1 counts that element's sites, in the structure's order.", "The formation energy is relative to graphite, H₂ molecules and N₂ molecules.", "Our list of phases has no other structure of this formula, so none was compared.", "In a crystal of molecules, the gap in r²SCAN+rVV10 was typically 35 to 45% narrower than by G₀W₀ in our tests."], "caution": "Some of these results are doubtful; see the notes after them.", "values": {"formation_energy_eV_per_atom": 0.178, "energy_above_hull_meV_per_atom": 335, "cohesive_energy_eV_per_atom": 5.27, "band_gap_eV": 3.5, "gap_is_direct": true, "least_direct_gap_eV": 3.5, "density_g_per_cm3": 1.5, "volume_Å3_per_atom": 10.55, "magnetic_order": "none", "covalent_groups_of_non_metals_per_formula_unit": {"C5H3N3": 1}, "dimensions_of_bonding": 0, "is_polar": false, "nearest_neighbours_Å": {"C–H": 1.08, "C–N": 1.15}, "neighbours": {"C1": "1 N at 1.15 Å and 1 C at 1.44 Å (N–C–C 176°)", "C2 and C4": "1 H at 1.08 Å, 1 N at 1.33 to 1.34 Å and 1 C at 1.39 Å (N–C–C 122°)", "C3": "2 N at 1.33 Å and 1 C at 1.44 Å", "C5": "1 H at 1.08 Å and 2 C at 1.39 Å (C–C–C 117°)", "H1, H2 and H3": "1 C at 1.08 Å", "N1": "1 C at 1.15 Å", "N2 and N3": "2 C at 1.33 to 1.34 Å (115° apart)"}, "lowest_mixture_of_other_formulas": [{"formula": "C3H6N6", "space_group": "P2_1/c", "share_of_atoms": 0.682, "formation_energy_eV_per_atom": -0.23}, {"formula": "C", "share_of_atoms": 0.318}], "energy_above_that_mixture_meV_per_atom": 335}, "measured": ["Measured at 295 K: a = 3.971 Å, b = 8.128 Å and c = 16.071 Å (Safin et al., CrystEngComm, 2015; COD 7219472). The relaxed volume is 10.5% smaller. In the measured cell, the relaxed fractional coordinates put every atom but H within 0.14 Å of its measured place, and every H within 0.29 Å. A measured place of H is often rough, above all where it was found with X-rays, which hardly see H and put it too near the atom that it is bonded to.", "Measured: volume 11.79 Å³/atom (295 K, diffraction)."], "structure": {"cell": {"a": 3.696, "b": 8.033, "c": 15.639}, "sites": [["C", "4a", 0.0474, 0.0846, 0.4002], ["C", "4a", 0.0533, 0.5278, 0.4178], ["C", "4a", 0.1163, 0.258, 0.3821], ["C", "4a", 0.1463, 0.5541, 0.7909], ["C", "4a", 0.2363, 0.5733, 0.3439], ["H", "4a", -0.0469, 0.6205, 0.4623], ["H", "4a", -0.0001, 0.5275, 0.7323], ["H", "4a", 0.214, 0.2977, 0.8285], ["N", "4a", -0.0094, 0.9444, 0.4094], ["N", "4a", -0.0087, 0.3689, 0.4378], ["N", "4a", 0.2052, 0.7143, 0.8092]], "relaxed_in": "r²SCAN+rVV10", "before_relaxation": {"source": "a measured one from the Crystallography Open Database", "space_group": "P2_12_12_1", "cell": {"a": 3.971, "b": 8.128, "c": 16.071}, "sites": [["C", "4a", 0.0582, 0.0809, 0.3976], ["C", "4a", 0.0828, 0.5232, 0.4163], ["C", "4a", 0.1299, 0.2545, 0.3793], ["C", "4a", 0.1438, 0.5547, 0.7926], ["C", "4a", 0.2498, 0.5674, 0.3452], ["H", "4a", 0.0114, 0.6067, 0.4546], ["H", "4a", 0.0216, 0.5262, 0.7432], ["H", "4a", 0.2137, 0.3189, 0.8318], ["N", "4a", 0.0025, 0.9467, 0.4117], ["N", "4a", 0.0204, 0.3638, 0.4343], ["N", "4a", 0.2037, 0.7147, 0.8094]]}}, "notes_on_the_results": {"notes": ["DFT reaches this structure both by itself and after a learned potential has taken the relaxation's first steps. No distortion of lower symmetry was looked for, except any that an order of spins or orbitals brings, so the crystal may be unstable against one.", "Its volume ends 10% smaller and its cell's a ends 7% shorter than in the measured structure from which it began. The calculation leaves out thermal and zero-point expansion.", "The strongest bonds, judged by their lengths, form separate C₅H₃N₃ groups, and the shortest contact between those is H–H at 2.50 Å. Between atoms other than H it is C–N at 3.04 Å.", "The relaxed crystal is itself among the listed phases, and the Materials Project or the COD lists a sample in its space group.", "No moments survive from a start with parallel spins.", "The band gap is direct, at Γ. The conduction bands are as low at a point near k = (0, 0.21, 0), to within 0.01 eV. Here k is in the reciprocal axes of the conventional cell."]}, "run_times": {"relaxation_and_ground_state": ["The learned potential PET-MAD, first guess at the structure, which DFT may not use (44 atoms): 31 s on 4 vCPUs (AMD EPYC).", "r²SCAN+rVV10 single point, 2 runs (44 atoms, 16 k-points, spin-polarised): 11 to 26 s each on 16 vCPUs.", "r²SCAN+rVV10 relaxation, 5 runs (44 atoms): from 11 s (20 k-points, 2 steps) to 27 s (16 k-points, 10 steps) on 16 vCPUs (AMD EPYC), summing to 84 s.", "r²SCAN+rVV10 single point with band energies, 2 runs (44 atoms, 20 k-points): 14 s (bands at 44 k-points) and 16 s (bands at 15 k-points) on 16 vCPUs (AMD EPYC).", "Together these used 42 vCPU-minutes."]}}